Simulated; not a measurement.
{"formula": "KCaAlTe3", "space_group": "Cmcm", "property": "refractive index and optical absorption", "method": {"name": "r²SCAN+rVV10 by independent particles, moved to HSE06's gap, without excitons, local fields, phonons or spin–orbit coupling", "program": "dft", "known_error": "In our tests on 54 crystals with direct gaps over 1.2 eV, it missed the refractive index measured below the gap by 3% on average, while Abbe numbers were about a quarter too high, and absorption near the edge was often only half the measured."}, "notes": ["If p, d or f levels of Te form a band edge, spin–orbit coupling mixes them, which can brighten a weak or forbidden transition, though not one that parity forbids, and can shrink the spread between polarisations.", "The onsets share the error of HSE06's gap. In our tests on 150 semiconductors to which it gave 1 to 4 eV, HSE06 missed the measured gap by 0.3 eV on average, and was up to about 1 eV too narrow in ionic ones.", "The remaining notes are on the crystal's structure and ground state.", "The gap in r²SCAN+rVV10 is typically 20 to 30% too narrow, by our tests.", "With spin–orbit coupling a gap in r²SCAN+rVV10 is usually too narrow, so it needn't be nearer the real one than the gap without."], "caution": "Some of these results are doubtful; see the notes after them.", "values": {"refractive_index_at_long_wavelengths": 2.36, "electronic_permittivity": 5.55, "refractive_index_at_589_nm": 2.54, "refractive_index_at_589_nm_by_polarisation": {"along a": 2.55, "along b": 2.49, "along c": 2.56}, "birefringence_at_long_wavelengths": 0.063, "birefringence_at_589_nm": 0.071, "abbe_number": null, "onset_of_direct_absorption_at_1_per_μm_eV": 2.51, "onset_above_band_gap_eV": 0.53, "onset_of_direct_absorption_at_10_per_μm_eV": 3.82, "direct_absorption_at_589_nm_per_μm": 0.37, "efficiency_of_an_ideal_solar_cell_0.5_μm_thick_by_direct_absorption_percent": 12.0}, "structure": {"cell": {"a": 4.368, "b": 15.488, "c": 12.083}, "sites": [["K", "4c", 0, 0.2534, 0.25], ["Ca", "4a", 0, 0, 0], ["Al", "4c", 0, 0.5443, 0.25], ["Te", "4c", 0, 0.9359, 0.25], ["Te", "8f", 0, 0.3645, 0.5718]], "relaxed_in": "r²SCAN+rVV10", "starting_structure": "a calculated one from the Alexandria database"}, "ground_state": {"method": "r²SCAN+rVV10", "program": "dft", "energy_above_hull_meV_per_atom": 35, "magnetic_order": "none"}, "notes_on_the_results": {"notes": ["Every transition is moved up by 0.35 eV, which makes the least direct gap 1.98 eV, as in HSE06. That is also its band gap.", "The transition across r²SCAN+rVV10's least direct gap, at Γ, is weak: its Kane energy 2|p|²/m is 0.42 eV, as a mean over polarisations (1.3 along a, 0.00 along b and 0.00 along c). That is summed over the 2 transitions within about 0.03 eV of the lowest. The first transition at that point whose mean Kane energy is 1 eV or more lies 0.49 eV higher.", "Direct absorption that is under 1 per μm, but can still matter in a thick piece, begins at the least direct gap of 1.98 eV.", "Some polarisation reaches 1 per μm at 2.07 eV, but from 2.27 to 2.48 eV none does, and only at 2.75 eV do they all. By axis, it is first reached at 2.07 eV along a, 2.48 eV along b and 2.75 eV along c. In between, the strongest absorption falls back to 0.53 per μm, at 2.46 eV.", "Up to 9 eV, the mean ε₂, smoothed by 0.1 eV, has peaks of 11 at 4.7 eV and 9.5 at 6.2 eV.", "Light of 589 nm lies above the direct gap, so the index there is the real part of a complex one, which we haven't tested and which can change fast with the wavelength. The mean index rises by 0.1596 from 656 to 486 nm, for an Abbe number of 9.6, which doesn't count, since the crystal absorbs at or near those wavelengths.", "Sunlight (AM1.5G) offers 15.0 mA/cm² above the band gap of 1.98 eV, of which a film 500 nm thick on a mirror, with no reflection at its front, absorbs 7.8. With only the radiative loss of a perfect absorber with that gap, a film's efficiency would be 12.0%.", "Spin–orbit coupling, which is left out, narrows the least direct gap by 0.16 eV, and may move the onsets by as much. The absorption at 589 nm could then be much stronger.", "A weaker band lies below the main absorption, and the onset at 1 per μm may be either's."]}, "run_times": {"this_property": ["HSE06 single point with band energies (12 atoms, 24 k-points, bands at 2 k-points): 29 s on 16 vCPUs (Intel Xeon).", "r²SCAN+rVV10 single point with independent-particle optics (12 atoms, 81 k-points, 151 bands, k·p interpolation between the k-points): 2.2 min on 4 vCPUs (Intel Xeon).", "r²SCAN+rVV10 single point with independent-particle optics (12 atoms, 81 k-points, 1 k-point for the optics, 35 empty bands): 56 s on 4 vCPUs (Intel Xeon).", "Together these used 20 vCPU-minutes."]}}